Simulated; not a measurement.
{"formula": "SrCa(O2)2", "space_group": "C2/m", "property": "Seebeck coefficient against doping and temperature", "of": {"carriers": "electrons"}, "method": {"name": "Boltzmann equation at a constant relaxation time, on HSE06's bands with spin–orbit coupling, as our own script fitted them to its levels and r²SCAN's", "program": "The DFT code and BoltzTraP2 26.3.1", "known_error": "In our only tests with gaps over 1 eV in r²SCAN, on three oxides and TiCoSb, whose gaps reach 2.2 eV, it fell short of all 14 measured coefficients, typically by a third."}, "notes": ["BoltzTraP2 interpolated the bands from 665 k-points that symmetry leaves distinct, and misses further points near the edges by about 1 meV.", "Each mass is that of one parabolic band with as many electrons and the same conductivity or Seebeck coefficient.", "While one sign of carrier conducts, the coefficient depends on how the relaxation time changes with energy, and not on its length. The second set of values has scattering in proportion to the density of states, which in doped crystals missed measurements by more, nearly always falling short, and sometimes had the wrong sign.", "The highest power factor is sought among the dopings of 10¹⁷ to 10²¹ per cm³ that give the coefficient the carriers' own sign, and leave the Fermi level within 0.5 eV of the gap.", "Doping only moves the Fermi level in the static crystal's bands, which is crude at 10²¹ per cm³. Phonon drag and polarons are left out, and whether the crystal can be so doped or so heated isn't calculated.", "The remaining notes are on the crystal's structure and ground state.", "The gap in r²SCAN is typically 20 to 30% too narrow, by our tests."], "caution": "Some of these results are doubtful; see the notes after them.", "values": {"net_doping_per_cm3": [1e+18, 1e+19, 1e+20, 1e+21], "seebeck_coefficient_microvolt_per_K": {"300 K": [-607, -409, -220, -66], "600 K": [-692, -494, -298, -114], "900 K": [-734, -536, -338, -146]}, "seebeck_coefficient_with_scattering_by_density_of_states_microvolt_per_K": {"300 K": [-544, -348, -168, -60], "600 K": [-654, -456, -265, -103], "900 K": [-709, -511, -315, -134]}, "seebeck_coefficient_by_axis_microvolt_per_K": {"best conducting": {"300 K": [-608, -411, -222, -67], "600 K": [-694, -496, -299, -115], "900 K": [-736, -538, -340, -148]}, "second": {"300 K": [-606, -409, -220, -65], "600 K": [-691, -493, -297, -112], "900 K": [-732, -534, -336, -144]}, "third": {"300 K": [-557, -359, -167, -22], "600 K": [-627, -429, -233, -59], "900 K": [-669, -471, -274, -90]}}, "conductivity_over_relaxation_time_1e18_per_ohm_m_s": {"300 K": [0.04, 0.4, 4.0, 38], "600 K": [0.039, 0.39, 3.9, 38], "900 K": [0.038, 0.38, 3.8, 37]}, "conductivity_over_relaxation_time_by_axis_1e18_per_ohm_m_s": {"best conducting": {"300 K": [0.088, 0.88, 8.8, 86], "600 K": [0.087, 0.87, 8.6, 85], "900 K": [0.085, 0.85, 8.5, 83]}, "second": {"300 K": [0.03, 0.3, 3.0, 29], "600 K": [0.029, 0.29, 2.9, 28], "900 K": [0.028, 0.28, 2.8, 27]}, "third": {"300 K": [0.0024, 0.024, 0.21, 0.83], "600 K": [0.0015, 0.014, 0.13, 0.75], "900 K": [0.001, 0.01, 0.099, 0.66]}}, "fermi_level_above_the_conduction_band_bottom_eV": {"300 K": [-0.11, -0.05, 0.01, 0.15], "600 K": [-0.29, -0.17, -0.04, 0.14], "900 K": [-0.48, -0.3, -0.11, 0.12]}, "conductivity_mass_in_electron_masses": {"300 K": [0.7, 0.7, 0.71, 0.73], "600 K": [0.72, 0.72, 0.72, 0.74], "900 K": [0.74, 0.74, 0.74, 0.76]}, "seebeck_mass_in_electron_masses": {"300 K": [2.4, 2.4, 2.5, 2.3], "600 K": [2.3, 2.3, 2.3, 2.1], "900 K": [2.2, 2.2, 2.1, 2.0]}, "highest_power_factor_over_relaxation_time_1e10_W_per_m_K2_s": {"300 K": 24, "600 K": 53, "900 K": 81}, "doping_at_that_power_factor_per_cm3": {"300 K": 3e+20, "600 K": 5e+20, "900 K": 8e+20}, "seebeck_coefficient_at_that_power_factor_microvolt_per_K": {"300 K": -135, "600 K": -160, "900 K": -165}, "gap_of_these_bands_eV": 4.4}, "structure": {"cell": {"a": 6.164, "b": 4.777, "c": 5.591, "beta": 92.58}, "sites": [["Sr", "2a", 0, 0, 0], ["Ca", "2d", 0, 0.5, 0.5], ["O", "4i", 0.1102, 0, 0.452], ["O", "4i", 0.4127, 0, 0.0882]], "relaxed_in": "r²SCAN", "starting_structure": "a calculated one from the Open Quantum Materials Database"}, "ground_state": {"method": "r²SCAN", "program": "dft", "energy_above_hull_meV_per_atom": 37, "magnetic_order": "none"}, "notes_on_the_results": {"notes": ["The bands are r²SCAN's, corrected by a fit to HSE06's own levels at 72 k-points. Near the edges the fit misses a point that is left out of it by about 4 meV, on average.", "The bands have a gap of 4.40 eV, against a gap of 2.93 eV in r²SCAN with spin–orbit coupling.", "Within 0.3 eV of their bottom, the conduction bands have minima at a point near k = (0.52, 0, −0.47) (2 valleys). Here k is in the reciprocal axes of the conventional cell. Valleys with a barrier of under 15 meV between them count as one.", "The values without an axis are for grains of all orientations side by side. In so low a symmetry the axes are the conductivity's principal ones, which are found anew at each doping and temperature. It can conduct under 5% as well along the third as it does at best, so the coefficient there is of little use.", "The remaining notes are on the crystal's structure and ground state.", "Another structure of this formula, one from OQMD in space group C2, lies 19 meV per atom below the crystal."]}, "run_times": {"this_property": ["r²SCAN+SOC single point with band energies, 4 runs (6 atoms, 100 k-points): from 7 s (bands at 141 k-points) to 13 s (bands at 147 k-points) on 16 vCPUs, summing to 43 s.", "r²SCAN+SOC single point with band energies (6 atoms, 100 k-points, bands at 24 k-points): 19 s on 4 vCPUs (Intel Xeon).", "Gaussian-process model of a hybrid's correction to the bands, 3 runs: 3 s each on 4 vCPUs (AMD EPYC), summing to 9 s.", "HSE06+SOC single point with band energies, 2 runs (6 atoms, 75 k-points, light settings): 15 s (bands at 20 k-points) and 17 s (bands at 28 k-points) on 16 vCPUs (AMD EPYC).", "BoltzTraP2, band interpolation and Boltzmann transport (6 atoms, 5 bands, 665 irreducible k-points): 13 s on 4 vCPUs (AMD EPYC).", "BoltzTraP2, band interpolation and search for valleys (6 atoms, 5 bands, 665 irreducible k-points): 8 s on 4 vCPUs (AMD EPYC).", "Together these used 23 vCPU-minutes."]}}